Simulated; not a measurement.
{"formula": "K2SiSeS2", "space_group": "C2/m", "property": "spin–orbit splittings at the band edges", "method": {"name": "r²SCAN with spin–orbit coupling", "program": "dft", "known_error": "In our tests on 11 semiconductors with no atom heavier than tellurium, r²SCAN's split-off energies were typically 5% under the measured ones (in Carrier and Wei, arXiv:cond-mat/0403409), while its gaps are usually too narrow, and its spin splittings have had only one test against measurement (Sakano et al., arXiv:1205.3005)."}, "notes": ["The bands, and so the gap, were made self-consistent with spin–orbit coupling, with no atom moved.", "The crystal has an inversion, which with time reversal keeps every level twofold, so no band's spins are split.", "Coordinates of k are in the reciprocal axes of the conventional cell.", "The remaining notes are on the crystal's structure and ground state.", "The gap in r²SCAN+rVV10 is typically 20 to 30% too narrow, by our tests."], "values": {"r²SCAN_gap_without_the_coupling_eV": 2.9, "r²SCAN_gap_with_the_coupling_eV": 2.9, "valence_top_at": "Γ", "conduction_bottom_at": "zone-boundary point k = (1, 0, −0.5)", "valence_spin_splitting_meV": 0, "valence_spin_splitting_coefficient_α_eV_Å": 0, "conduction_spin_splitting_meV": 0, "conduction_spin_splitting_coefficient_α_eV_Å": 0}, "structure": {"cell": {"a": 13.222, "b": 6.685, "c": 9.328, "beta": 125.61}, "sites": [["K", "4i", 0.0875, 0, 0.362], ["K", "4i", 0.32, 0, 0.2], ["Si", "4i", 0.3835, 0, 0.819], ["Se", "4i", 0.1994, 0, 0.7761], ["S", "4g", 0, 0.2578, 0], ["S", "4i", 0.3832, 0, 0.5968]], "relaxed_in": "r²SCAN+rVV10", "starting_structure": "a calculated one, made by putting other elements into a structure from the Materials Project or the Crystallography Open Database and relaxing it with the learned potential PET-OMat"}, "ground_state": {"method": "r²SCAN+rVV10", "program": "dft", "energy_above_hull_meV_per_atom": 3, "magnetic_order": "none"}, "notes_on_the_results": {"notes": ["Without the coupling, neither edge is a threefold level that lies clear of the other bands, so no split-off energy is given."]}, "run_times": {"this_property": ["r²SCAN single point, 2 runs (12 atoms): 9 s (36 k-points) and 15 s (120 k-points) on 4 vCPUs (AMD EPYC).", "r²SCAN single point with band energies (12 atoms, 36 k-points, bands at 76 k-points): 9 s on 16 vCPUs (AMD EPYC).", "r²SCAN single point with band energies, 2 runs (12 atoms, 36 k-points, bands at 22 k-points): 10 to 15 s each on 4 vCPUs (AMD EPYC).", "r²SCAN+SOC single point with band energies (12 atoms, 36 k-points, with a search for the band edges over many further k-points): 9 s on 16 vCPUs (AMD EPYC).", "Together these used 8.1 vCPU-minutes."]}}